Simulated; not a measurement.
{"formula": "Sc3PdAl3Sn2", "space_group": "P-62m", "property": "electric field gradients and quadrupole couplings", "method": {"name": "r²SCAN", "program": "our DFT code", "known_error": "In our tests on 74 crystals, 83 quadrupole couplings of various elements lay typically 10% from the measured ones, and within 25% four times in five, though small ones can be far off."}, "notes": ["The gradients are for atoms at rest. Vzz is the tensor's principal value of largest size. A coupling is the size of eQVzz/h, for the isotope's tabulated quadrupole moment Q (Stone, IAEA, INDC(NDS)-0833, 2021).", "Spin–orbit coupling is left out, which can move the gradients at and beside Sn. In our tests it moved some heavy elements' by next to nothing, and Bi's in Bi₂Se₃ by over half.", "The gradient at Pd is what is left of large parts that cancel. In our repeats of gradients over 0.3 × 10²¹ V/m² that passed our other checks, our DFT code's and VASP's sizes differed by over a quarter at 3 of 36 sites of Pd and 12 of 55 of Pt."], "caution": "Some of these results are doubtful; see the notes after them.", "structure": {"cell": {"a": 6.99, "c": 4.164}, "sites": [["Sc", "3f", 0.4012, 0, 0], ["Pd", "1a", 0, 0, 0], ["Al", "3g", 0.7725, 0, 0.5], ["Sn", "2d", "1/3", "2/3", 0.5]], "relaxed_in": "r²SCAN", "starting_structure": "a calculated one from the Alexandria database"}, "values": {"sites": {"Sc": {"Vzz_1e21_V_per_m2": 0.25, "asymmetry": 0.1, "isotope": "45Sc", "quadrupole_coupling_size_MHz": 1.35, "highest_NQR_line_MHz": 0.288}, "Pd": {"Vzz_1e21_V_per_m2": -1.47, "asymmetry": 0.0, "isotope": "105Pd", "quadrupole_coupling_size_MHz": 23.4, "highest_NQR_line_MHz": 7.03}, "Al": {"Vzz_1e21_V_per_m2": -1.65, "asymmetry": 0.03, "Vzz_axis": "along c", "isotope": "27Al", "quadrupole_coupling_size_MHz": 5.85, "highest_NQR_line_MHz": 1.76}, "Sn": {"Vzz_1e21_V_per_m2": -11.3, "asymmetry": 0.0}}}, "ground_state": {"method": "r²SCAN", "program": "our DFT code", "energy_above_hull_meV_per_atom": 24, "magnetic_order": "none"}, "notes_on_the_results": {"notes": ["By Löwdin's projections, Al's p orbital along the axis of Vzz holds 0.96 electrons, and the two across it 0.74 each on average. These counts move charge from anions to cations, so they compare only between sites with like neighbours, and to about 0.03 electron. In our tests such counts followed large changes of a gradient, but not always those of about 10%.", "At Sc, Pd and Sn, a coarser mesh of k-points may change the gradient by up to a quarter, or by 0.04 × 10²¹ V/m² where it is small."]}, "run_times": {"this_property": ["Our DFT code, r²SCAN single point with electric field gradients (9 atoms, 2,880 k-points): 18 s on 16 vCPUs (AMD EPYC).", "Our DFT code, r²SCAN single point with electric field gradients (9 atoms, 1,215 k-points): 27 s on 4 vCPUs (AMD EPYC).", "Our DFT code, r²SCAN single point (9 atoms, 588 k-points): 25 s on 4 vCPUs (AMD EPYC).", "Together these used 8.3 vCPU-minutes."]}}